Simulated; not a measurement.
{"title": "Selective deposition: ZnEt₂ [diethylzinc] on a layer of the inhibitor SiMe₃(NMe₂) [(dimethylamino)trimethylsilane] on amorphous Al₂O₃ with 7.2 OH per nm²", "layer": {"each_molecule_binds_by": "SiMe₃(NMe₂) + H* → SiC₃H₉* + C₂H₇N", "molecules_in_the_full_cell": 3, "molecules_per_nm2": 2.7, "note": "The layer is taken as given here, whether or not it would form and last at a process's temperature."}, "notation": "A star marks what is bound to the surface, and an inhibitor's group is written as its formula in square brackets.", "series": [{"series": "Selective deposition: ZnEt₂ [diethylzinc] on a layer of SiMe₃(NMe₂) [(dimethylamino)trimethylsilane] on each surface", "what_changes": "the surface"}, {"series": "Selective deposition: each precursor on a layer of SiMe₃(NMe₂) [(dimethylamino)trimethylsilane] on amorphous Al₂O₃ with 7.2 OH per nm²", "what_changes": "the precursor"}, {"series": "Selective deposition: ZnEt₂ [diethylzinc] on a layer of each inhibitor on amorphous Al₂O₃ with 7.2 OH per nm²", "what_changes": "the inhibitor"}], "method": {"slab": "The slab was cut from a glass that the learned potential PET-MAD-S 1.6 quenched from the melt, and that r²SCAN+rVV10 relaxed to zero stress. Its lower part is held, and carries three split water molecules. That potential placed the water, and annealed the slab, and r²SCAN+rVV10 then chose among several forms. Learned potentials proposed the layer's packing. For this record DFT relaxed all but the 52 held atoms of the slab's 147 (Al₃₆Si₃C₉H₃₈O₆₁), in a periodic cell of 10.36 by 10.70 Å at 90° (1.11 nm²) that is 30 Å high. Those atoms and that height are the full layer's.", "dft": "Plane-wave PAW DFT, with a cutoff of 540 eV (around which the plane waves fade out), the Γ point alone, Gaussian smearing of 0.01 eV and a dipole correction. Each gas is one molecule in a box, at the same cutoff. Structures were converged on r²SCAN+rVV10's own forces, to 0.05 eV/Å, or at worst 0.1, unless a doubt says otherwise, by our optimiser, in which a learned potential only chooses the next point. Each energy is then a single point with a search for lower electronic states, magnetic ones included. The values in HSE06-D3(BJ), optB88-vdW, rev-vdW-DF2 and ωB97M-V are such single points on r²SCAN+rVV10's structures, and not those methods' own minima or saddles.", "search": "The structures were proposed by the potential PET-MAD (PET-MAD-S 1.6, learned from r²SCAN without spin), with D3(BJ) added. For binding, the whole precursor was dropped on the layer from up to 32 starts, and the lowest were briefly annealed with the layer. A reaction's own start counts as bound too, unless the potential's way in to it has a hump that would hinder it. A lower start behind such a hump is noted, or listed as a reaction if it binds by over 1.8 eV. Each search's energies count from the lowest, in DFT, of a few forms of the layer alone, among them any lower one that it had itself made. These reactions were searched, unless a note says otherwise: the sort that is fastest on the clean face and up to two others, at the roomiest places that the layer leaves, and the likeliest of a few sorts of attack on the inhibitor. For each, the precursor was lowered into the layer from up to 32 starts, held with its bonds half made, and annealed. The lowest structures were climbed to saddles, or scanned along those bonds. Where the top was low, the precursor was also drawn back out by stages, to look for a higher point on its way in. DFT then converged the best path's top and its products, but didn't follow the path between them. A saddle has a negative curvature in DFT along the reacting bonds, and may have soft unstable motions besides. Where none was reached, the top is a structure that springs held, without the springs' energy, which can lie above or below the true saddle. Where the way in has a top too, the values are for the one whose free energy at 500 K is estimated to be higher, and each rate takes whichever is higher by its own method and temperature. A second learned potential also annealed some of the best structures, and its structure is used where DFT found that clearly lower. A lower pose or path, or another reaction altogether, may exist.", "states": "All of these are r²SCAN+rVV10's, unless a key names another method. An atom's number is its place in the cell, and a bonded neighbour is any atom within about 1.3 times the sum of the covalent radii, which at a saddle can be a mere contact. Energies count from the surface before the step, with any arriving gas far away. A slab's gap and edges are those of the whole thin slab at its k-points, surface states and underside included, so they aren't the material's own. The dipole is the whole cell's, and is positive where its positive end is on top. The room above a site is the mean distance to the inhibitors' nearest heavy atom from points 1.5, 3 and 4.5 Å above it, each counted up to 6 Å. Positions are those of the precursor and the atoms that hold it, with the vacuum along +z.", "rates": "Rates are by transition-state theory, from each named method's energies on r²SCAN+rVV10's structures, with a value for each temperature. The spread is the range of the methods' logarithms. rev-vdW-DF2 and optB88-vdW are close kin, so their agreement shows little. Gases are ideal, with their translation, rigid rotation, symmetry number and spin. Calculated vibrations are r²SCAN+rVV10's harmonic ones, of the whole molecule and of the surface's light atoms that it engages. A small imaginary one counts as real, and any under 50 cm⁻¹ is raised to that. Estimated vibrations come from a rule of ours, which turns a gas's rigid motions into soft vibrations and is fitted to calculated ones, so their prefactors are only typical ones. On 919 calculated states, most of them outside that fit, it misses the free energy's thermal part by 12% on average (about 13-fold in a rate at 280 °C), and by far more with bulky ligands, so it's shifted to match a like calculated state where there is one. For a bulky precursor that is bonded or reacting on an insulator's layer, that shift instead comes from fits of ours to how tightly its structure is held, made on about 4,000 calculated states. With each face left out in turn, they miss those states' thermal part by 5% on average (about threefold in a rate at 250 °C). They're less sure in the most crowded states, and at a top that is no saddle. Every site is taken to cover 0.2 nm², to match the calculated one, to ignore its neighbours and to trap each molecule that strikes it while it's empty. Desorption follows from that by detailed balance. “At once” marks a constant over kT/h, about 10¹³ s⁻¹, where this theory fails and no spread is given. A reaction's rate is how fast an unreacted site is converted for good, if that were its only reaction. A product can fall back until its by-product leaves, or until a further step uses it up, which is assumed to take a second. Only the time that a site spends unreacted is counted, so a rate can exceed that step's. The rate includes the wait for a molecule, so it can't exceed the collisions, and methods that all reach that limit may still differ on the barrier. Tunnelling, other conformers and a weakly bound molecule's free gliding are left out, so the spread isn't the whole error. These are single steps on an ideal face, and not rates of growth."}, "known_errors": ["This method's transition states missed our check against measurements: r²SCAN+rVV10 put 18 of 19, mostly of small molecules on silicon and metals, lower against the gas than experiments do, and was off by 0.38 eV on average (76% of their mean size, or 3.7 decades in a rate at 250 °C), and rev-vdW-DF2 by 0.30 eV (59%). A second check judged r²SCAN+rVV10's mean errors by pass marks that we fixed beforehand. Its measurements are mostly of small molecules, and its desorptions mostly of weakly bound ones, near 200 K. The 55 free-energy barriers to desorption from metals were 22% off, mostly too high, which passes, but is no better than guessing one value for all (rev-vdW-DF2 was 30% off, mostly too low, and misses). Without Au and Ag r²SCAN+rVV10's error is 32%, which would miss. The 31 on bare oxides and graphite were 18% off, which passes (rev-vdW-DF2 was 29% off, and misses). The 20 prefactors of desorption were 1.5 decades off, mostly too high, which only just passes, but is no better than guessing one value for all. The 16 free-energy barriers to a first reaction on metals were 26% off, mostly too low, which misses (rev-vdW-DF2 was 26% off, mostly too low, and misses). The 14 free-energy barriers to a layer's decomposition on metals were 51% off, mostly too high, which misses, and is no better than guessing one value for all (rev-vdW-DF2 was 50% off, and misses). The worst was four times too high, in a perfect layer that left its fragments no free site, and 3 more layers gave no value. The 10 chances that a precursor reacts at a collision were 4.2 decades off, too high in 8, which misses, and is no better than guessing one value for all (rev-vdW-DF2 was 4.0 decades off, too high in 8, and misses). About half of those references are our estimates from the dose that saturates a face, whereas the calculation is for its best site. The 12 chances that H₂ or CH₄ reacts at a collision with a metal were 1.6 decades off, too high in 12, which passes (rev-vdW-DF2 was 1.0 decades off, too high in 10, and passes). The 43 full layers' densities were 27% off, which misses. On metals the outcome was right for 42 of 43 molecules that react on heating, and 18 of 27 that leave whole, which misses. Another 5 of its slowest cases hadn't ended. No rate was checked for a precursor of Mo, Ru or Hf, on a native oxide, or for any precursor on a layer.", "The layer is one packing in a small periodic cell, on an ideal slab, and a missing molecule repeats in every cell. A real layer has a range of gaps, and boundaries and dirt, and can spread aside to make room. A co-reactant can also change it, as by hydrolysing a silane's remaining ligands. So these numbers don't say whether a real film grows. No barrier in a layer has been checked against a measurement.", "Forty cases on layers were searched again, from another seed and with twice the effort. In r²SCAN+rVV10, 76 bound states moved by 0.06 eV on average (5% of the binding), and three were lower by 0.2 to 0.9 eV. 126 reactions' tops moved by 0.15 eV (13% of their mean distance from the gas's level): 12 were lower by 0.2 to 1.3 eV, and 14 higher by 0.2 to 1.0. So the fastest rate at 250 °C moved over a hundredfold on 17 of 75 faces. Both searches share their potentials and their rules for sites, and can miss the same path.", "Outside the rates, energies are electronic ones, extrapolated to no smearing, with no zero-point, thermal or entropy terms and no spin–orbit coupling. They hold for this slab and coverage, and the slab's size wasn't varied for this case.", "These are calculated steps on ideal slabs, and no forecast of whether or where a film grows, even where the methods agree. A rule that we built on such steps called 22 of 50 published cases of selective deposition rightly (44%), where always saying “no selectivity” gets 25.", "The Al₂O₃ slab isn't in its lowest form. The values here count from the slab as it was prepared, unless they say otherwise."], "doubts": ["This is one patch of 1.1 nm² of one glass, whose sites differ from each other and from other patches'."], "on_the_full_layer": {"the_layer_alone": {"room_above_the_roomiest_site_Å": 3.3, "gap_eV": {"r²SCAN+rVV10": 4.08, "HSE06-D3(BJ)": 4.98}, "band_edges_from_the_vacuum_eV": {"r²SCAN+rVV10": {"highest_filled": -6.45, "lowest_empty": -2.37}, "HSE06-D3(BJ)": {"highest_filled": -7.12, "lowest_empty": -2.15}}, "dipole_e_Å": -0.4}, "binding": {"value": {"quantity": "adsorption energy of the whole precursor, which is negative where it binds", "eV": {"r²SCAN+rVV10": -0.75, "HSE06-D3(BJ)": -0.79, "optB88-vdW": -0.88, "rev-vdW-DF2": -0.62, "ωB97M-V": -0.81}, "agreement": "The slab's 5 methods with dispersion agree on the sign, and span 0.26 eV, or 35% of r²SCAN+rVV10's value."}, "held_by": "no bond or hydrogen bond, going by distances", "shortest_distances_Å": {"its Zn to an inhibitor's H": 2.69}, "height_of_its_Zn_above_the_undisturbed_layer's_highest_heavy_atom_Å": -0.3, "bader_charge_of_the_bound_molecule_e": 0.01}, "reactions": [{"sort": "exchange of its Et with the face's O–H", "equation": "O–H* + ZnEt₂ → O–ZnEt* + C₂H₆", "outcome": "DFT converged a saddle, which in the learned potential leads from the whole precursor to the products. On the way in between the inhibitors, the potential found no hump that lay above both its own top of the reaction and a level 1.1 eV under the gas.", "values": [{"quantity": "energy of the saddle, from the layer and the gas apart", "eV": {"r²SCAN+rVV10": -0.03, "HSE06-D3(BJ)": 0.0, "optB88-vdW": -0.04, "rev-vdW-DF2": 0.18, "ωB97M-V": 0.03}, "agreement": "The slab's 5 methods with dispersion disagree on the sign, and span 0.22 eV."}, {"quantity": "barrier, from the bound precursor to the saddle", "eV": {"r²SCAN+rVV10": 0.71, "HSE06-D3(BJ)": 0.8, "optB88-vdW": 0.85, "rev-vdW-DF2": 0.8, "ωB97M-V": 0.84}, "agreement": "The slab's 5 methods with dispersion span 0.14 eV, or 20% of r²SCAN+rVV10's value."}, {"quantity": "that top less the same reaction's on the clean face, each from its own reactants apart, in its own cell and at its own best site, which needn't be the same one", "eV": {"r²SCAN+rVV10": 0.67, "HSE06-D3(BJ)": 0.64, "optB88-vdW": 0.59, "rev-vdW-DF2": 0.6, "ωB97M-V": 0.59}, "agreement": "The slab's 5 methods with dispersion agree on the sign, and span 0.08 eV, or 12% of r²SCAN+rVV10's value."}, {"quantity": "reaction energy with all the products on the surface, from the layer and the gas apart", "eV": {"r²SCAN+rVV10": -1.68, "HSE06-D3(BJ)": -1.63, "optB88-vdW": -1.69, "rev-vdW-DF2": -1.37, "ωB97M-V": -1.75}, "agreement": "The slab's 5 methods with dispersion agree on the sign, and span 0.38 eV, or 23% of r²SCAN+rVV10's value."}, {"quantity": "reaction energy with its last product in the gas, from the layer and the gas apart", "eV": {"r²SCAN+rVV10": -1.38, "HSE06-D3(BJ)": -1.38, "optB88-vdW": -1.33, "rev-vdW-DF2": -1.16, "ωB97M-V": -1.38}, "agreement": "The slab's 5 methods with dispersion agree on the sign, and span 0.22 eV, or 16% of r²SCAN+rVV10's value."}], "states": [{"state": "the reaction's top", "energy_eV": -0.03, "lengths_Å": {"H101–C157": 1.44, "Zn148–O100": 2.76, "O100–H101": 1.22, "Zn148–C157": 2.13}, "height_of_its_Zn_above_the_undisturbed_layer's_highest_heavy_atom_Å": -1.1, "bonded_neighbours_Å": {"O100": "H101 1.22, Al84 1.78, Al75 1.86", "H101": "O100 1.22", "Zn148": "C150 1.95, C157 2.13, O105 2.04", "C157": "H161 1.10, H162 1.11, C156 1.53, Zn148 2.13"}, "bader_charges_e": {"O100": -1.58, "H101": 0.47, "Zn148": 0.98, "C157": -0.4}, "gap_eV": {"r²SCAN+rVV10": 3.31, "HSE06-D3(BJ)": 4.08}, "dipole_e_Å": -0.35}, {"state": "the products on the surface", "energy_eV": -1.68, "lengths_Å": {"H101–C157": 1.09, "Zn148–O100": 1.89, "O100–H101": 2.5, "Zn148–C157": 3.24}, "height_of_its_Zn_above_the_undisturbed_layer's_highest_heavy_atom_Å": -1.6, "bonded_neighbours_Å": {"O100": "Al84 1.79, Al75 1.89, Zn148 1.89", "H101": "C157 1.09", "Zn148": "O100 1.89, O105 2.14, C150 1.93", "C157": "H161 1.09, H101 1.09, H162 1.10, C156 1.52"}, "bader_charges_e": {"O100": -1.58, "H101": 0.01, "Zn148": 1.03, "C157": 0.03}, "gap_eV": {"r²SCAN+rVV10": 3.97, "HSE06-D3(BJ)": 4.74}, "dipole_e_Å": -0.31}, {"state": "the surface without what leaves", "energy_eV": -1.38, "lengths_Å": {"Zn148–O100": 1.87}, "height_of_its_Zn_above_the_undisturbed_layer's_highest_heavy_atom_Å": -1.7, "bonded_neighbours_Å": {"O100": "Al84 1.79, Al75 1.88, Zn148 1.87", "Zn148": "O100 1.87, O105 2.17, C150 1.92"}, "bader_charges_e": {"O100": -1.58, "Zn148": 1.02}, "gap_eV": {"r²SCAN+rVV10": 3.98, "HSE06-D3(BJ)": 4.75}, "dipole_e_Å": -0.31}], "positions_Å": {"the reaction's top": "Al75 9.15 2.47 15.78; Al84 8.05 -0.01 15.80; O100 7.62 1.61 16.41; H101 7.19 2.37 17.26; O105 9.95 2.62 17.41; Zn148 8.46 2.69 18.80; C149 8.67 3.96 21.38; C150 8.63 2.57 20.74; H151 8.72 3.92 22.48; H152 9.53 4.55 21.05; H153 7.78 4.55 21.13; H154 7.76 2.02 21.12; H155 9.51 1.99 21.04; C156 5.49 3.16 18.95; C157 6.65 3.48 18.00; H158 5.83 2.99 19.97; H159 4.75 3.96 18.97; H160 4.98 2.24 18.63; H161 6.26 3.75 17.02; H162 7.14 4.42 18.32"}}, {"sort": "an attack across the Si–O bond that anchors the inhibitor", "equation": "O–[C₃H₉Si]* + ZnEt₂ → O–ZnEt* + [C₃H₉Si]Et"}], "not_searched": ["The clean face's reaction ZnEt₂ → ZnEt* + Et* wasn't searched here."], "rates": {"celsius": [150, 250, 350], "gas_pressure_Pa": 10, "log10_collisions_with_a_site_per_second": [4.4, 4.3, 4.3], "the_whole_molecule": {"vibrations": "estimated", "entropy_of_adsorption_J_per_mol_K_at_250_C_and_1_bar": -170, "desorption": {"log10_prefactor_per_second_at_250_C": 17.0, "arrhenius_activation_energy_eV_at_250_C": {"r²SCAN+rVV10": 0.63, "rev-vdW-DF2": 0.51, "optB88-vdW": 0.77, "HSE06-D3(BJ)": 0.68, "ωB97M-V": 0.7}, "log10_rate_constant_per_second": {"r²SCAN+rVV10": [9.4, 10.9, 11.9], "rev-vdW-DF2": [10.9, 12.1, 12.9], "optB88-vdW": [7.8, 9.6, 10.7], "HSE06-D3(BJ)": [8.9, 10.4, 11.5], "ωB97M-V": [8.7, 10.3, 11.3], "spread": [3.1, 2.5, 2.2]}}, "log10_share_of_sites_taken_if_it_did_not_react": {"r²SCAN+rVV10": [-5.1, -6.6, -7.6], "rev-vdW-DF2": [-6.6, -7.8, -8.6], "optB88-vdW": [-3.4, -5.3, -6.5], "HSE06-D3(BJ)": [-4.5, -6.1, -7.2], "ωB97M-V": [-4.3, -5.9, -7.1], "spread": [3.2, 2.5, 2.1]}}, "reactions": [{"equation": "O–H* + ZnEt₂ → O–ZnEt* + C₂H₆", "vibrations": "calculated and estimated", "over_its_transition_state_from_the_bound_molecule": {"log10_prefactor_per_second_at_250_C": 12.1, "arrhenius_activation_energy_eV_at_250_C": {"r²SCAN+rVV10": 0.58, "rev-vdW-DF2": 0.67, "optB88-vdW": 0.72, "HSE06-D3(BJ)": 0.67, "ωB97M-V": 0.71}, "log10_rate_constant_per_second": {"r²SCAN+rVV10": [5.1, 6.5, 7.4], "rev-vdW-DF2": [4.1, 5.6, 6.7], "optB88-vdW": [3.6, 5.2, 6.3], "HSE06-D3(BJ)": [4.1, 5.7, 6.7], "ωB97M-V": [3.6, 5.2, 6.3], "spread": [1.5, 1.3, 1.1]}}, "log10_reverse_rate_constant_per_second": {"r²SCAN+rVV10": [-4.2, -0.8, 1.5], "rev-vdW-DF2": [-3.1, 0.1, 2.2], "optB88-vdW": [-4.3, -0.9, 1.5], "HSE06-D3(BJ)": [-4.1, -0.7, 1.6], "ωB97M-V": [-5.8, -2.1, 0.5], "spread": [2.7, 2.2, 1.7]}, "desorption_of_its_by_product": {"log10_rate_constant_per_second": {"r²SCAN+rVV10": ["at once", "at once", "at once"], "rev-vdW-DF2": ["at once", "at once", "at once"], "optB88-vdW": [12.9, "at once", "at once"], "HSE06-D3(BJ)": ["at once", "at once", "at once"], "ωB97M-V": [12.9, "at once", "at once"]}}, "log10_chance_that_a_colliding_molecule_reacts_before_it_leaves": {"r²SCAN+rVV10": [-4.3, -4.4, -4.5], "rev-vdW-DF2": [-6.9, -6.5, -6.2], "optB88-vdW": [-4.2, -4.4, -4.5], "HSE06-D3(BJ)": [-4.7, -4.8, -4.8], "ωB97M-V": [-5.0, -5.0, -5.0], "spread": [2.7, 2.1, 1.7]}, "log10_rate_per_site_per_second_if_it_were_the_only_reaction": {"r²SCAN+rVV10": [0.1, -0.1, -0.2], "rev-vdW-DF2": [-2.5, -2.2, -2.0], "optB88-vdW": [0.1, -0.1, -0.2], "HSE06-D3(BJ)": [-0.4, -0.5, -0.5], "ωB97M-V": [-0.7, -0.7, -0.7], "spread": [2.6, 2.1, 1.8]}}, {"equation": "O–[C₃H₉Si]* + ZnEt₂ → O–ZnEt* + [C₃H₉Si]Et, where the inhibitor's group is in square brackets", "vibrations": "estimated", "over_its_transition_state_from_the_bound_molecule": {"log10_prefactor_per_second_at_250_C": 11.0, "log10_rate_constant_per_second": {"r²SCAN+rVV10": [-11.8, -7.4, -4.5], "rev-vdW-DF2": [-13.9, -9.2, -5.9], "optB88-vdW": [-14.5, -9.6, -6.3], "HSE06-D3(BJ)": [-13.3, -8.7, -5.5], "ωB97M-V": [-12.1, -7.7, -4.7], "spread": [2.7, 2.2, 1.8]}}, "log10_rate_per_site_per_second_if_it_were_the_only_reaction": {"r²SCAN+rVV10": [-16.8, -14.0, -12.0], "rev-vdW-DF2": [-20.5, -17.0, -14.5], "optB88-vdW": [-17.9, -14.8, -12.7], "HSE06-D3(BJ)": [-17.8, -14.8, -12.7], "ωB97M-V": [-16.4, -13.7, -11.8], "spread": [4.1, 3.3, 2.7]}}]}}, "on_the_layer_with_one_molecule_missing": {"the_layer_alone": {"room_above_the_roomiest_site_Å": 4.3, "gap_eV": {"r²SCAN+rVV10": 4.16, "HSE06-D3(BJ)": 5.06}, "band_edges_from_the_vacuum_eV": {"r²SCAN+rVV10": {"highest_filled": -6.48, "lowest_empty": -2.32}, "HSE06-D3(BJ)": {"highest_filled": -7.15, "lowest_empty": -2.1}}, "dipole_e_Å": -0.36}, "binding": {"value": {"quantity": "adsorption energy of the whole precursor, which is negative where it binds", "eV": {"r²SCAN+rVV10": -1.22, "HSE06-D3(BJ)": -1.25, "optB88-vdW": -1.28, "rev-vdW-DF2": -0.97, "ωB97M-V": -1.28}, "agreement": "The slab's 5 methods with dispersion agree on the sign, and span 0.31 eV, or 25% of r²SCAN+rVV10's value."}, "held_by": "bonding of its Zn to the face's O", "shortest_distances_Å": {"its Zn to the face's O": 2.18}, "height_of_its_Zn_above_the_undisturbed_layer's_highest_heavy_atom_Å": -1.8, "bader_charge_of_the_bound_molecule_e": -0.03}, "reactions": [{"sort": "exchange of its Et with the face's O–H", "equation": "O–H* + ZnEt₂ → O–ZnEt* + C₂H₆", "outcome": "DFT converged a saddle, which in the learned potential leads from the whole precursor to the products. On the way in between the inhibitors, the potential found no hump that lay above both its own top of the reaction and a level 1.1 eV under the gas.", "values": [{"quantity": "energy of the saddle, from the layer and the gas apart", "eV": {"r²SCAN+rVV10": -0.79, "HSE06-D3(BJ)": -0.76, "optB88-vdW": -0.83, "rev-vdW-DF2": -0.55, "ωB97M-V": -0.68}, "agreement": "The slab's 5 methods with dispersion agree on the sign, and span 0.28 eV, or 35% of r²SCAN+rVV10's value."}, {"quantity": "barrier, from the bound precursor to the saddle", "eV": {"r²SCAN+rVV10": 0.43, "HSE06-D3(BJ)": 0.49, "optB88-vdW": 0.45, "rev-vdW-DF2": 0.42, "ωB97M-V": 0.6}, "agreement": "The slab's 5 methods with dispersion span 0.18 eV, or 42% of r²SCAN+rVV10's value."}, {"quantity": "that top less the same reaction's on the clean face, each from its own reactants apart, in its own cell and at its own best site, which needn't be the same one", "eV": {"r²SCAN+rVV10": -0.08, "HSE06-D3(BJ)": -0.12, "optB88-vdW": -0.2, "rev-vdW-DF2": -0.13, "ωB97M-V": -0.12}, "agreement": "The slab's 5 methods with dispersion agree on the sign, and span 0.12 eV, about a value near zero."}, {"quantity": "reaction energy with all the products on the surface, from the layer and the gas apart", "eV": {"r²SCAN+rVV10": -2.59, "HSE06-D3(BJ)": -2.62, "optB88-vdW": -2.69, "rev-vdW-DF2": -2.33, "ωB97M-V": -2.63}, "agreement": "The slab's 5 methods with dispersion agree on the sign, and span 0.36 eV, or 14% of r²SCAN+rVV10's value."}, {"quantity": "reaction energy with its last product in the gas, from the layer and the gas apart", "eV": {"r²SCAN+rVV10": -2.18, "HSE06-D3(BJ)": -2.18, "optB88-vdW": -2.14, "rev-vdW-DF2": -1.95, "ωB97M-V": -2.18}, "agreement": "The slab's 5 methods with dispersion agree on the sign, and span 0.23 eV, or 11% of r²SCAN+rVV10's value."}], "states": [{"state": "the reaction's top", "energy_eV": -0.79, "lengths_Å": {"H109–C138": 1.48, "Zn136–O85": 2.77, "O85–H109": 1.24, "Zn136–C138": 2.08}, "height_of_its_Zn_above_the_undisturbed_layer's_highest_heavy_atom_Å": -2.2, "other_changes_among_the_surface's_own_bonds": "O74–Al83 parted", "bonded_neighbours_Å": {"O85": "H109 1.24, Al83 1.81, Al73 1.86", "H109": "O85 1.24", "Zn136": "C145 1.94, C138 2.08, O107 1.99", "C138": "H142 1.10, H143 1.10, C137 1.53, Zn136 2.08"}, "bader_charges_e": {"O85": -1.57, "H109": 0.45, "Zn136": 0.96, "C138": -0.4}, "gap_eV": {"r²SCAN+rVV10": 3.86, "HSE06-D3(BJ)": 4.63}, "dipole_e_Å": -0.18}, {"state": "the products on the surface", "energy_eV": -2.59, "lengths_Å": {"H109–C138": 1.09, "Zn136–O85": 2.0, "O85–H109": 5.19, "Zn136–C138": 5.17}, "height_of_its_Zn_above_the_undisturbed_layer's_highest_heavy_atom_Å": -2.8, "other_changes_among_the_surface's_own_bonds": "O74–Al83 parted", "bonded_neighbours_Å": {"O85": "Al83 1.78, Al73 1.83, Zn136 2.00", "H109": "C138 1.09", "Zn136": "O107 1.91, O85 2.00, C145 1.92", "C138": "H142 1.09, H109 1.09, H143 1.09, C137 1.52"}, "bader_charges_e": {"O85": -1.62, "H109": -0.01, "Zn136": 1.03, "C138": 0.04}, "gap_eV": {"r²SCAN+rVV10": 4.43, "HSE06-D3(BJ)": 5.23}, "dipole_e_Å": -0.09}, {"state": "the surface without what leaves", "energy_eV": -2.18, "lengths_Å": {"Zn136–O85": 1.99}, "height_of_its_Zn_above_the_undisturbed_layer's_highest_heavy_atom_Å": -2.8, "other_changes_among_the_surface's_own_bonds": "O74–Al83 parted", "bonded_neighbours_Å": {"O85": "Al83 1.78, Al73 1.84, Zn136 1.99", "Zn136": "O107 1.92, O85 1.99, C145 1.93"}, "bader_charges_e": {"O85": -1.62, "Zn136": 1.03}, "gap_eV": {"r²SCAN+rVV10": 4.39, "HSE06-D3(BJ)": 5.22}, "dipole_e_Å": -0.12}], "positions_Å": {"the reaction's top": "Al73 2.81 8.35 14.95; Al83 5.07 10.81 14.23; O85 3.73 9.96 15.08; O107 2.93 8.25 16.79; H109 3.71 10.44 16.21; Zn136 4.35 9.31 17.70; C137 4.55 12.36 17.78; C138 3.57 11.22 17.47; H139 4.08 13.15 18.37; H140 5.41 12.00 18.35; H141 4.91 12.83 16.86; H142 2.71 11.62 16.92; H143 3.08 10.91 18.40; C144 5.26 6.66 18.42; C145 5.65 8.14 18.53; H146 5.10 6.36 17.38; H147 6.03 6.00 18.83; H148 4.34 6.43 18.97; H149 5.83 8.41 19.58; H150 6.59 8.31 18.00"}}, {"sort": "an attack across the Si–O bond that anchors the inhibitor", "equation": "O–[C₃H₉Si]* + ZnEt₂ → O–ZnEt* + [C₃H₉Si]Et", "outcome": "DFT converged a saddle, which in the learned potential leads from the whole precursor to the products. On the way in between the inhibitors, the potential found no hump that lay above both its own top of the reaction and a level 1.1 eV under the gas.", "values": [{"quantity": "energy of the saddle, from the layer and the gas apart", "eV": {"r²SCAN+rVV10": 1.17, "HSE06-D3(BJ)": 1.19, "optB88-vdW": 1.17, "rev-vdW-DF2": 1.38, "ωB97M-V": 1.18}, "agreement": "The slab's 5 methods with dispersion agree on the sign, and span 0.21 eV, or 18% of r²SCAN+rVV10's value."}, {"quantity": "barrier, from the bound precursor to the saddle", "eV": {"r²SCAN+rVV10": 2.39, "HSE06-D3(BJ)": 2.44, "optB88-vdW": 2.45, "rev-vdW-DF2": 2.34, "ωB97M-V": 2.47}, "agreement": "The slab's 5 methods with dispersion span 0.13 eV, or 5% of r²SCAN+rVV10's value."}, {"quantity": "reaction energy with all the products on the surface, from the layer and the gas apart", "eV": {"r²SCAN+rVV10": -0.09, "HSE06-D3(BJ)": -0.11, "optB88-vdW": -0.24, "rev-vdW-DF2": -0.03, "ωB97M-V": -0.02}, "agreement": "The slab's 5 methods with dispersion agree on the sign, and span 0.22 eV, about a value near zero."}, {"quantity": "reaction energy with its last product in the gas, from the layer and the gas apart", "eV": {"r²SCAN+rVV10": 0.53, "HSE06-D3(BJ)": 0.56, "optB88-vdW": 0.53, "rev-vdW-DF2": 0.48, "ωB97M-V": 0.63}, "agreement": "The slab's 5 methods with dispersion agree on the sign, and span 0.15 eV, or 28% of r²SCAN+rVV10's value."}], "states": [{"state": "the reaction's top", "energy_eV": 1.17, "lengths_Å": {"Si110–C138": 2.29, "Zn136–O105": 1.94, "Si110–O105": 1.82, "Zn136–C138": 2.14}, "height_of_its_Zn_above_the_undisturbed_layer's_highest_heavy_atom_Å": -2.1, "bonded_neighbours_Å": {"O105": "Al75 1.74, Si110 1.82, Zn136 1.94", "Si110": "O105 1.82, C119 1.90, C111 1.90, C115 1.93, C138 2.29", "Zn136": "C145 1.94, C138 2.14, O105 1.94", "C138": "H143 1.09, H142 1.09, C137 1.55, Zn136 2.14, Si110 2.29"}, "bader_charges_e": {"O105": -1.61, "Si110": 2.93, "Zn136": 0.97, "C138": -0.5}, "gap_eV": {"r²SCAN+rVV10": 2.91, "HSE06-D3(BJ)": 3.66}, "dipole_e_Å": -0.56}, {"state": "the products on the surface", "energy_eV": -0.09, "lengths_Å": {"Si110–C138": 1.89, "Zn136–O105": 1.75, "Si110–O105": 4.03, "Zn136–C138": 4.17}, "height_of_its_Zn_above_the_undisturbed_layer's_highest_heavy_atom_Å": -2.4, "bonded_neighbours_Å": {"O105": "Al75 1.71, Zn136 1.75", "Si110": "C119 1.87, C115 1.87, C111 1.88, C138 1.89", "Zn136": "O105 1.75, C145 1.92", "C138": "H143 1.10, H142 1.10, C137 1.53, Si110 1.89"}, "bader_charges_e": {"O105": -1.45, "Si110": 2.93, "Zn136": 0.96, "C138": -0.68}, "gap_eV": {"r²SCAN+rVV10": 4.07, "HSE06-D3(BJ)": 5.06}, "dipole_e_Å": -0.25}, {"state": "the surface without what leaves", "energy_eV": 0.53, "lengths_Å": {"Zn136–O105": 1.75}, "height_of_its_Zn_above_the_undisturbed_layer's_highest_heavy_atom_Å": -2.1, "bonded_neighbours_Å": {"O105": "Al75 1.71, Zn136 1.75", "Zn136": "O105 1.75, C145 1.91"}, "bader_charges_e": {"O105": -1.46, "Zn136": 0.96}, "gap_eV": {"r²SCAN+rVV10": 4.05, "HSE06-D3(BJ)": 5.04}, "dipole_e_Å": -0.22}]}], "not_searched": ["The clean face's reaction ZnEt₂ → ZnEt* + Et* wasn't searched here."], "rates": {"celsius": [150, 250, 350], "gas_pressure_Pa": 10, "log10_collisions_with_a_site_per_second": [4.4, 4.3, 4.3], "the_whole_molecule": {"vibrations": "estimated", "entropy_of_adsorption_J_per_mol_K_at_250_C_and_1_bar": -186, "desorption": {"log10_prefactor_per_second_at_250_C": 17.8, "arrhenius_activation_energy_eV_at_250_C": {"r²SCAN+rVV10": 1.1, "rev-vdW-DF2": 0.85, "optB88-vdW": 1.16, "HSE06-D3(BJ)": 1.14, "ωB97M-V": 1.17}, "log10_rate_constant_per_second": {"r²SCAN+rVV10": [4.7, 7.2, 8.9], "rev-vdW-DF2": [7.6, 9.6, 10.9], "optB88-vdW": [3.9, 6.6, 8.4], "HSE06-D3(BJ)": [4.2, 6.8, 8.6], "ωB97M-V": [3.9, 6.6, 8.4], "spread": [3.7, 3.0, 2.5]}}, "log10_share_of_sites_taken_if_it_did_not_react": {"r²SCAN+rVV10": [-0.5, -2.9, -4.6], "rev-vdW-DF2": [-3.3, -5.3, -6.6], "optB88-vdW": [-0.1, -2.3, -4.1], "HSE06-D3(BJ)": [-0.2, -2.5, -4.3], "ωB97M-V": [-0.1, -2.3, -4.1], "spread": [3.2, 3.0, 2.5]}}, "reactions": [{"equation": "O–H* + ZnEt₂ → O–ZnEt* + C₂H₆", "vibrations": "calculated and estimated", "over_its_transition_state_from_the_bound_molecule": {"log10_prefactor_per_second_at_250_C": 12.3, "arrhenius_activation_energy_eV_at_250_C": {"r²SCAN+rVV10": 0.32, "rev-vdW-DF2": 0.3, "optB88-vdW": 0.34, "HSE06-D3(BJ)": 0.38, "ωB97M-V": 0.48}, "log10_rate_constant_per_second": {"r²SCAN+rVV10": [8.5, 9.3, 9.8], "rev-vdW-DF2": [8.7, 9.4, 9.9], "optB88-vdW": [8.3, 9.1, 9.6], "HSE06-D3(BJ)": [7.8, 8.7, 9.3], "ωB97M-V": [6.6, 7.7, 8.4], "spread": [2.1, 1.7, 1.5]}}, "log10_reverse_rate_constant_per_second": {"r²SCAN+rVV10": [-7.5, -3.7, -1.1], "rev-vdW-DF2": [-7.3, -3.5, -0.9], "optB88-vdW": [-8.2, -4.2, -1.6], "HSE06-D3(BJ)": [-8.2, -4.2, -1.5], "ωB97M-V": [-9.2, -5.1, -2.2], "spread": [1.9, 1.6, 1.3]}, "desorption_of_its_by_product": {"log10_prefactor_per_second_at_250_C": 15.4, "arrhenius_activation_energy_eV_at_250_C": {"r²SCAN+rVV10": 0.31, "rev-vdW-DF2": 0.29, "optB88-vdW": 0.45, "HSE06-D3(BJ)": 0.35, "ωB97M-V": 0.36}, "log10_rate_constant_per_second": {"r²SCAN+rVV10": [11.6, 12.3, 12.8], "rev-vdW-DF2": [11.9, 12.6, 13.0], "optB88-vdW": [10.0, 11.0, 11.7], "HSE06-D3(BJ)": [11.2, 12.0, 12.5], "ωB97M-V": [11.1, 11.9, 12.4], "spread": [1.9, 1.6, 1.3]}}, "log10_chance_that_a_colliding_molecule_reacts_before_it_leaves": {"r²SCAN+rVV10": [0.0, 0.0, -0.1], "rev-vdW-DF2": [0.0, -0.4, -1.1], "optB88-vdW": [0.0, 0.0, 0.0], "HSE06-D3(BJ)": [0.0, 0.0, -0.1], "ωB97M-V": [0.0, 0.0, -0.3], "spread": [0.0, 0.4, 1.1]}, "log10_rate_per_site_per_second_if_it_were_the_only_reaction": {"r²SCAN+rVV10": [4.4, 4.3, 4.2], "rev-vdW-DF2": [4.3, 3.9, 3.2], "optB88-vdW": [4.4, 4.3, 4.3], "HSE06-D3(BJ)": [4.4, 4.3, 4.2], "ωB97M-V": [4.4, 4.3, 4.0], "spread": [0.1, 0.4, 1.1]}}, {"equation": "O–[C₃H₉Si]* + ZnEt₂ → O–ZnEt* + [C₃H₉Si]Et, where the inhibitor's group is in square brackets", "vibrations": "estimated", "over_its_transition_state_from_the_bound_molecule": {"log10_prefactor_per_second_at_250_C": 12.3, "log10_rate_constant_per_second": {"r²SCAN+rVV10": [-15.9, -10.5, -6.9], "rev-vdW-DF2": [-15.4, -10.1, -6.5], "optB88-vdW": [-16.6, -11.1, -7.3], "HSE06-D3(BJ)": [-16.5, -11.0, -7.3], "ωB97M-V": [-16.8, -11.3, -7.5], "spread": [1.4, 1.2, 1.0]}}, "log10_rate_per_site_per_second_if_it_were_the_only_reaction": {"r²SCAN+rVV10": [-16.4, -13.4, -11.5], "rev-vdW-DF2": [-18.7, -15.4, -13.1], "optB88-vdW": [-16.8, -13.4, -11.4], "HSE06-D3(BJ)": [-16.8, -13.5, -11.6], "ωB97M-V": [-17.0, -13.5, -11.6], "spread": [2.3, 2.0, 1.7]}}]}}, "run_times": ["annealing of the layer with the learned potential PET-MAD and D3(BJ), 2 runs (135 to 147 atoms): 353 to 649 s each on 16 vCPUs (AMD EPYC, Intel Xeon).", "search for the precursor's poses on the layer with the learned potential PET-MAD and D3(BJ), 2 runs (150 to 162 atoms): 708 to 1,310 s each on 16 vCPUs (AMD EPYC, Intel Xeon).", "search for the precursor's reaction in the layer with the learned potential PET-MAD and D3(BJ), 4 runs (150 to 162 atoms): 2,764 to 3,874 s each on 16 vCPUs (AMD EPYC, Intel Xeon).", "r²SCAN+rVV10 relaxation of a molecule in the DFT code, with the learned potential PET-MAD choosing the steps, 4 runs (8 to 20 atoms): 22 to 56 s each on 8 vCPUs (AMD EPYC, Intel Xeon).", "r²SCAN+rVV10 single point of a molecule in the DFT code, with a search for lower electronic states, 4 runs (8 to 20 atoms): 27 to 54 s each on 8 vCPUs (AMD EPYC).", "r²SCAN+rVV10 relaxation, with the learned potential PET-MAD choosing the steps, 19 runs (130 to 162 atoms): 26 to 349 s each on 16 vCPUs (AMD EPYC, Intel Xeon).", "anneals by molecular dynamics, and relaxations with a learned potential, and not DFT, 6 runs (150 to 162 atoms): 133 to 171 s each on one shared H100.", "r²SCAN+rVV10 single point, with a search for lower electronic states, 16 runs (130 to 162 atoms): 53 to 292 s each on 16 vCPUs (AMD EPYC, Intel Xeon).", "r²SCAN+rVV10 search for a saddle in the DFT code, with the learned potential PET-MAD choosing the steps, 5 runs (150 to 162 atoms): 139 to 265 s each on 16 vCPUs (AMD EPYC, Intel Xeon).", "rev-vdW-DF2 single point, with a search for lower electronic states, 2 runs (135 to 147 atoms): 52 to 55 s each on 16 vCPUs (AMD EPYC).", "optB88-vdW single point, with a search for lower electronic states, 2 runs (135 to 147 atoms): 37 to 46 s each on 16 vCPUs (AMD EPYC).", "HSE06-D3(BJ) single point, with a search for lower electronic states, 2 runs (135 to 147 atoms): 12 to 17 s each on one H200.", "ωB97M-V single point, with a search for lower electronic states, 2 runs (135 to 147 atoms): 23 to 26 s each on one H200.", "rev-vdW-DF2 single point of a molecule in the DFT code, with a search for lower electronic states, 4 runs (8 to 20 atoms): 23 to 50 s each on 8 vCPUs (AMD EPYC, Intel Xeon).", "optB88-vdW single point of a molecule in the DFT code, with a search for lower electronic states, 4 runs (8 to 20 atoms): 23 to 52 s each on 8 vCPUs (AMD EPYC, Intel Xeon).", "HSE06-D3(BJ) single point of a molecule in the DFT code, with a search for lower electronic states, 4 runs (8 to 20 atoms): 26 to 74 s each on 8 vCPUs (AMD EPYC, Intel Xeon).", "ωB97M-V single point of a molecule in the DFT code, with a search for lower electronic states, 4 runs (8 to 20 atoms): 82 to 176 s each on 8 vCPUs (AMD EPYC, Intel Xeon).", "rev-vdW-DF2 single points on 7 structures in the DFT code, with a search for lower electronic states, 2 runs (150 to 162 atoms): 396 to 1,357 s each on 16 vCPUs (AMD EPYC, Intel Xeon).", "optB88-vdW single points on 7 structures in the DFT code, with a search for lower electronic states, 2 runs (150 to 162 atoms): 589 to 911 s each on 16 vCPUs (AMD EPYC, Intel Xeon).", "HSE06-D3(BJ) single points on 7 structures in the DFT code, with a search for lower electronic states, 2 runs (150 to 162 atoms): 2,122 to 4,410 s each on 16 vCPUs (Intel Xeon).", "ωB97M-V single points on 7 structures in the DFT code, with a search for lower electronic states, 2 runs (150 to 162 atoms): 9,194 to 12,290 s each on 16 vCPUs (Intel Xeon).", "r²SCAN+rVV10 force constants by finite differences in the DFT code, 6 runs (135 to 162 atoms): 210 to 2,060 s each on 16 vCPUs (AMD EPYC, Intel Xeon).", "r²SCAN+rVV10 force constants by finite differences in the DFT code (15 atoms): 476 s on 8 vCPUs (AMD EPYC)."]}